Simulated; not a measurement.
{"formula": "CuNb2O6", "space_group": "Pbcn", "property": "pair of antisites", "of": {"defect": "Cu and Nb on each other's sites", "charge": 0}, "method": {"name": "r²SCAN supercell, relaxed in a fixed cell", "program": "dft", "known_error": "It wasn't checked against measurement; in seven tests a larger cell changed it by up to 0.34 eV, and may change it by more where the two atoms aren't neighbours or leave their sites."}, "notes": ["Two nearby atoms of unlike elements, from among Cu and Nb, were exchanged in an antiferromagnetic supercell of 144 atoms that repeats every 11.2 Å, and all atoms were relaxed in the fixed cell.", "Only the neutral defect was calculated, though in a crystal with a gap a charged one may cost less.", "The remaining notes are on the crystal's structure and ground state.", "r²SCAN can choose the wrong magnetic order, or give one to a crystal that really has none."], "caution": "The crystal's structure or ground state is in some doubt; see the notes after the results.", "values": {"energy_to_exchange_two_nearby_atoms_eV": 1.3}, "structure": {"cell": {"a": 14.132, "b": 5.605, "c": 5.138}, "sites": [["Cu", "4c", 0, 0.1693, 0.25], ["Nb", "8d", 0.1594, 0.3152, 0.7106], ["O", "8d", 0.0843, 0.0901, 0.8448], ["O", "8d", 0.0919, 0.399, 0.3917], ["O", "8d", 0.2408, 0.3688, 0.0366]], "relaxed_in": "r²SCAN", "starting_structure": "a measured one from the Crystallography Open Database"}, "ground_state": {"method": "r²SCAN", "program": "dft", "energy_above_hull_meV_per_atom": 6, "magnetic_order": "antiferromagnetic"}, "notes_on_the_results": {"notes": ["The cheapest pair is Cu–Nb (3.66 Å), whose exchange takes 1.30 eV.", "The mean distance to the atoms that were nearest to each site goes from 1.96 to 1.99 Å with Nb on Cu's site (4 O) and from 1.90 to 2.07 Å with Cu on Nb's site (3 O, which end at 1.97 to 2.20 Å). The only distance that shortens by 0.4 Å or more, to under 3.6 Å, is Nb–O, from 2.44 to 1.80 Å.", "The exchanged atoms' moments: Cu +0.7 μB, against +0.7 on its own site. Each is counted in a sphere whose size follows the atom's shortest bond, so part of a change can come from that. The crystal's gap in r²SCAN is 1.41 eV, and the swap leaves 1.0 electrons in it, about 0.6 eV above the valence band. Further filled levels lie up to about 0.1 eV above the valence band.", "A learned potential (PET-OMat) gave DFT its first guesses, and found no other low minimum by pushing the atoms around this pair, leaving aside any in which it goes back. Also relaxed: Cu–Nb (3.53 Å), 0.37 eV higher; Cu–Nb (3.37 Å), 1.00 eV higher.", "The remaining notes are on the crystal's structure and ground state.", "Without a U, the gap in r²SCAN of a compound with moments on an open d shell can be several times too narrow."]}, "run_times": {"this_property": ["Choice of a supercell: 2 s on 16 vCPUs (AMD EPYC).", "The learned potential PET-OMat, relaxations of a supercell with an antisite pair (144 atoms, 3 defect positions): 2.5 min on 16 vCPUs (AMD EPYC).", "r²SCAN relaxation in a fixed cell, 4 runs (144 atoms, 4 k-points, spin-polarised): from 1.9 min (6 steps) to 7.8 min (9 steps) on 16 vCPUs (AMD EPYC), summing to 15 min.", "r²SCAN single point, 11 runs (spin-polarised): from 65 s (144 atoms, 4 k-points) to 4.9 min (144 atoms, 16 k-points) on 16 vCPUs, summing to 23 min.", "r²SCAN single point (36 atoms, 16 k-points, spin-polarised): 46 s on 4 vCPUs (AMD EPYC).", "Together these used 11 vCPU-hours.", "Its runs, timed or not, include those on the perfect crystal."]}}